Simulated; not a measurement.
{"formula": "ZnTe0.756Se0.244", "space_group": "F-43m", "property": "random alloy", "of": {"alloy": "ZnTe1-xSex", "x": 0.244}, "method": {"name": "r²SCAN+rVV10 on a special quasirandom cell of 90 atoms, at 0 K and without the entropy of mixing; the gap is HSE06's without spin–orbit coupling, self-consistent on one k-point, plus what a dense mesh adds in the end members, and with degenerate band edges averaged", "program": "The DFT code, and icet 4.0 for the arrangement", "known_error": "In our tests on 14 alloys of tetrahedral semiconductors, the gap (with spin–orbit coupling, where that was calculated) was on average 0.2 eV narrower than the measured one (mostly at low temperature); outside the nitrides the bowing was on average 0.1 eV off, and usually too small; and six alloys' interaction parameters lay on average 0.03 eV from those fitted to phase diagrams, usually above."}, "notes": ["The distances are means over each shared site's 4 nearest atoms.", "The formation energy is relative to hcp Zn, trigonal Se and trigonal Te.", "Our list of phases has no other structure of this formula, so none was compared."], "structure": {"cell": {"a": 5.973}, "sites": [["Zn", "4a", 0, 0, 0], [{"Te": 0.756, "Se": 0.244}, "4c", 0.25, 0.25, 0.25]], "relaxed_in": "r²SCAN+rVV10", "starting_structure": "one between the relaxed ZnTe and ZnSe, both begun in the structure of ZnTe, which is a measured one from the Crystallography Open Database"}, "values": {"band_gap_eV": 2.16, "band_gap_with_spin_orbit_eV": 1.92, "gap_type": "direct", "valence_top_at": "Γ", "conduction_bottom_at": "Γ", "bowing_at_this_x_eV": 1.1, "end_members_gaps_in_this_structure_eV": {"ZnTe": 2.32, "ZnSe": 2.48}, "mixing_energy_meV_per_atom": 13.5, "interaction_parameter_eV_per_shared_site": 0.147, "formation_energy_eV_per_atom": -0.592, "density_g_per_cm3": 5.65, "volume_Å3_per_atom": 26.63, "volume_above_vegards_law_percent": -0.1, "mean_nearest_neighbour_distances_Å": {"Zn–Te": 2.62, "Zn–Se": 2.48}}, "ground_state": {"method": "r²SCAN+rVV10", "program": "dft", "energy_above_hull_meV_per_atom": 14}, "notes_on_the_results": {"notes": ["The gap with spin–orbit coupling is HSE06's, less the 0.24 eV that the coupling takes from r²SCAN+rVV10's gap in this cell.", "The structure is the supercell's average, in ZnTe's symmetry, and the atoms lie up to 0.22 Å from its sites. A learned potential took the relaxation's first steps, and DFT finished it."]}, "run_times": {"this_property": ["r²SCAN+rVV10 single point, 7 runs (2 atoms): from 2 s (5×5×5 k-mesh) to 12 s (360 k-points) on 4 vCPUs, summing to 46 s.", "r²SCAN+rVV10 relaxation, 2 runs (2 atoms, 6×6×6 k-mesh, 4 steps): 5 to 7 s each on 4 vCPUs.", "r²SCAN+rVV10 relaxation (90 atoms, 2×2×2 k-mesh, 4 steps): 35 min on 16 vCPUs (Intel Xeon).", "r²SCAN+rVV10 single point with band energies, 6 runs (2 atoms): from 2 s (6×6×6 k-mesh, bands at 2 k-points) to 7 s (6×6×6 k-mesh, bands at 45 k-points) on 4 vCPUs, summing to 27 s.", "r²SCAN+rVV10 single point with band energies (90 atoms, 1 k-point, bands at 5 k-points): 10 min on 16 vCPUs (Intel Xeon).", "r²SCAN+rVV10+SOC single point with band energies, 4 runs (2 atoms): from 5 s (5×5×5 k-mesh, bands at 8 k-points) to 10 s (5×5×5 k-mesh, with a search for the band edges) on 4 vCPUs, summing to 32 s.", "r²SCAN+rVV10+SOC single point with band energies (90 atoms, 1 k-point, bands at 1 k-point): 33 min on 32 vCPUs (AMD EPYC).", "The learned potential PET-MAD, first guess at the structure, which DFT may not use (2 atoms): 9 s on 4 vCPUs (AMD EPYC).", "The learned potential PET-MAD, relaxations of the shaken end members, with the choice of their supercell (90 atoms): 40 s on 4 vCPUs (Intel Xeon).", "HSE06 single point with band energies, 4 runs (2 atoms, bands at 5 k-points): from 9 s (6×6×6 k-mesh) to 19 s (45 k-points) on 16 vCPUs, summing to 58 s.", "icet and the learned potential PET-MAD, search for a special quasirandom structure, and its relaxation to start DFT from (90 atoms): 46 s on 4 vCPUs (AMD EPYC).", "HSE06 single point with unfolded bands (90 atoms, 1 k-point, bands at 2 k-points): 25 min on 32 vCPUs (Intel Xeon).", "Together these used 44 vCPU-hours.", "Of these, the runs added for a random alloy's supercell used 44 vCPU-hours.", "Its runs, timed or not, include those on its pure end members."]}}